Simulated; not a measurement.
{"formula": "BaBiF6", "space_group": "P4_2/mcm", "property": "refractive index and optical absorption", "method": {"name": "r²SCAN by independent particles, moved to HSE06's gap, without excitons, local fields, phonons or spin–orbit coupling", "program": "dft", "known_error": "We have no test on magnets, and in our tests on 54 other crystals with direct gaps over 1.2 eV, it missed the refractive index measured below the gap by 3% on average."}, "notes": ["The onsets share the error of HSE06's gap. We have no test on such magnets, and in our tests on 44 magnetic insulators of 3d metals HSE06 missed the measured gap by 0.7 eV on average.", "The remaining notes are on the crystal's structure and ground state.", "r²SCAN can choose the wrong magnetic order, or give one to a crystal that really has none."], "caution": "Some of these results are doubtful; see the notes after them.", "structure": {"cell": {"a": 5.584, "c": 9.257}, "sites": [["Ba", "2b", 0, 0, 0.25], ["Bi", "2c", 0.5, 0.5, 0], ["F", "4i", 0.2241, 0.2241, 0], ["F", "8o", 0.3021, 0.3021, 0.3449]], "relaxed_in": "r²SCAN", "starting_structure": "a calculated one from the Open Quantum Materials Database"}, "values": {"refractive_index_at_long_wavelengths": 1.78, "electronic_permittivity": 3.2, "refractive_index_at_589_nm": 1.34, "refractive_index_at_589_nm_by_polarisation": {"across c": 1.21, "along c": 1.61}, "birefringence_at_long_wavelengths": 0.26, "birefringence_at_589_nm": 0.41, "abbe_number": null, "onset_of_direct_absorption_at_1_per_μm_eV": 1.53, "onset_above_band_gap_eV": 0.0, "onset_of_direct_absorption_at_10_per_μm_eV": 1.56, "direct_absorption_at_589_nm_per_μm": 0, "efficiency_of_an_ideal_solar_cell_0.5_μm_thick_by_direct_absorption_percent": 7.9}, "ground_state": {"method": "r²SCAN", "program": "dft", "energy_above_hull_meV_per_atom": 104, "magnetic_order": "antiferromagnetic"}, "notes_on_the_results": {"notes": ["Every transition is moved up by 0.90 eV, which makes the least direct gap 1.53 eV, as in HSE06. That is also its band gap.", "The figures along and across the crystal's axes are averaged over magnetic domains, but a difference between polarisations, such as a birefringence, is a single domain's, and may come mostly from its magnetic order.", "The transition across r²SCAN's least direct gap is weak: its Kane energy 2|p|²/m is 0.03 eV, as a mean over polarisations (0.04 across c and 0.00 along c). No transition at that point up to 3.0 eV higher has a mean Kane energy of 1 eV.", "The polarisations' onsets lie close together: their spread, from where one reaches 1 per μm to where all do, is 0.04 eV.", "Up to 9 eV, the mean ε₂, smoothed by 0.1 eV, has 5 peaks, of which the lowest in energy and the most prominent are 5.8 at 1.6 eV, 0.98 at 4.3 eV, 4.5 at 6.2 eV and 1.9 at 7.4 eV.", "The mean index rises by 0.6496 from 656 to 486 nm, for an Abbe number of 0.5, which doesn't count, since the crystal absorbs at or near those wavelengths.", "The mean indices, the absorption, its onsets and the efficiency are from n and k averaged over the three principal polarisations, whose permittivities are the eigenvalues of the complex tensor. The electronic permittivity is the mean of those eigenvalues in the static limit, and so needn't be the mean index squared.", "Sunlight (AM1.5G) offers 27.9 mA/cm² above the band gap of 1.53 eV, of which a film 500 nm thick on a mirror, with no reflection at its front, absorbs 7.1. With only the radiative loss of a perfect absorber with that gap, a film's efficiency would be 7.9%. That is as uncertain as the absorption near the edge.", "At photon energies where a polarisation has a negative ε₁ and an ε₂ under 0.05, it reflects light and hardly absorbs it, so its k counts as zero in the absorption, the onsets and the efficiency. That holds for a uniform film, and for these smeared lines, which have no far tails. Lines with tails could absorb much of that light, and so could a film of very fine grains, unless all three ε₁ are negative. Counting that k would raise the efficiency from 7.9 to 11.1%. Part of the solar current comes from photon energies at which a polarisation has a negative ε₁, and a flat face would reflect over 90% of its light. Leaving those k out would lower the efficiency from 7.9 to 6.7%.", "The shift exceeds the gap that it corrects, so the strength of the absorption near the edge is uncertain. Where that absorption is strong, the index is uncertain too, even at long wavelengths. In a magnet one shift for all transitions is crude, and those within an ion's own shell, which colour many such crystals, are missing. If p, d or f levels of Bi form a band edge, spin–orbit coupling mixes them, which can brighten a weak or forbidden transition, though not one that parity forbids.", "The order of its spins splits polarisations that the given structure makes alike, so the spread of the onsets is unsure, and the birefringence may owe something to that order.", "The remaining notes are on the crystal's structure and ground state.", "Learned potentials relaxed some other structures of this formula and put them higher, and DFT didn't calculate them, so one may still be lower.", "Each spin is spread over several atoms or lies between them. The spin density's absolute value adds up to 1.06 μB per formula unit, and the moments within atomic spheres, without their signs, to 0.82. The state that counts as parallel spins has a net moment of 1.00 μB per formula unit.", "The ground state's band edges weren't searched for again with spin–orbit coupling, so its gap with that may be too wide.", "Where a spin is spread over several atoms, as here, the gap in r²SCAN was typically about half of HSE06's in our tests.", "By the formula's charges, its Bi has a partly filled s shell, so in the real crystal those ions may split into two valences, and have no moments. In our tests the lowest forms of BaBiO₃, SrBiO₃ and BiO₂ had two Bi sites and no moments."]}, "run_times": {"this_property": ["HSE06 single point with band energies (32 atoms, 18 k-points, bands at 9 k-points, spin-polarised): 48 s on 32 vCPUs (Intel Xeon).", "r²SCAN single point with independent-particle optics (32 atoms, 64 k-points, 134 empty bands, k·p interpolation between the k-points, spin-polarised): 94 min on 16 vCPUs (Intel Xeon).", "r²SCAN single point with independent-particle optics (32 atoms, 64 k-points, 1 k-point for the optics, 64 empty bands, spin-polarised): 3.4 min on 4 vCPUs (Intel Xeon).", "Together these used 26 vCPU-hours."]}}